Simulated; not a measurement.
{"material": "amorphous Ti₀.₉Dy₀.₁O₁.₉₅ on Ga₂AsP", "family": "amorphous insulators on silicon, germanium and other cubic channels", "design": {"channel": "Ga2AsP", "host": "Ti", "guest": "Dy", "share": 0.1, "nitrogen": 0}, "what": "one cell of amorphous Ti₀.₉Dy₀.₁O₁.₉₅", "formula": "Dy4Ti32O70", "method": "Quenched from the melt with the learned potential PET-MAD, which also gave the vibrations, and relaxed with its cell in r²SCAN (our DFT code). The gap with vibrations is from one snapshot, so its difference from the gap at rest is noisy. A gap is at Γ. It passes over one filled level for every 20 anions, and up to as many empty ones that are spread over fewer than ten atoms. The number of empty levels that are passed over is 1 in r²SCAN, 1 in HSE06, and in dielectric-dependent PBE0 1 at rest and 0 in the snapshot. So those four gaps may not all end on the same level. With no empty level passed over in each, and the same filled ones, the gaps would be 3.22, 4.42, 4.94 and 4.81 eV. Our DFT code is version 0.2.0, and VASP is version 6.6.1, in our patched build r10. PET-MAD gives forces in two ways, as the gradient of its energy and by a quicker direct prediction, which needn't agree with it. This cell was quenched with the gradient, and the glasses in the method's own check against measurements with the direct forces. The optical permittivity is from r²SCAN in VASP.", "check_against_measurements": {"summary": "This method failed its check, against internal photoemission from one group on 12 channels and photoemission from seven groups on silicon. Between channels, a change in the insulator's conduction edge over the channel's valence edge was 0.68 eV off (root mean square), where 0.5 was allowed and predicting no change gives 0.70. A change of insulator was 0.69 eV off for electrons, against 0.64, and 0.87 for holes, against 0.92. Without silica, both were about twice as far off as predicting no change. Against internal photoemission, the conduction edges of insulators other than silica lay 0.5 eV too low on silicon, on average, and 0.5 eV too high on germanium. Barriers for holes were 0.7 eV too high on average, and Al₂O₃'s and HfO₂'s on silicon 0.9 to 2.3 eV too high. Nine of the alloy channels weren't compared, SiGe among them. The channel's gap, which the barrier for electrons subtracts, is unchecked, as are the density, the permittivity and the bonds.", "properties": {}}, "known_limit": "Where our DFT code holds a lanthanide's 4f shell in the core, it uses pslibrary's PAW files with an added f projector. That projector was set by agreement with VASP, so a repeat in VASP isn't wholly independent.", "caveats": ["The learned potential treated Dy as Y. DFT has Dy with its 4f shell in the core, so the edges leave out any 4f levels.", "By our own rule, a cell is partly crystallised if its cations' strongest Bragg peak is over half a perfect crystal's. Glassy ones have 0.15 to 0.4 of it, and some lie between.", "The hybrid's gaps of these glasses can miss those of real films by about 2 eV either way. Silica's is 9.9 eV against a measured 8.9 (Afanas'ev and Stesmans, 2000)."], "quench_ps": 14.4, "partly_crystallised": false, "density_g_cm3": 3.812, "optical_permittivity_zz": 4.46, "gap_ev": {"r2scan": 3.396, "hse06": 4.607, "dielectric_dependent_pbe0": 5.127, "dielectric_dependent_pbe0_with_vibrations": 4.809}, "cations": {"Dy": {"anions_around": 7.5, "median_bond_angstrom": 2.366}, "Ti": {"anions_around": 5.188, "median_bond_angstrom": 1.905}}, "largest_force_left_ev_angstrom": 0.033, "structure_from_learned_potential": {"lattice_angstrom": [[11.302, 0.0, 0.0], [0.0, 11.302, 0.0], [0.0, 0.0, 11.302]], "sites_fractional": [["Ti", 0.3003, 0.2146, 0.0814], ["O", 0.9474, 0.6419, 0.8575], ["O", 0.6671, 0.0091, 0.9122], ["Ti", 0.5992, 0.082, 0.7786], ["O", 0.397, 0.0758, 0.4681], ["O", 0.3302, 0.4542, 0.8208], ["O", 0.5449, 0.6471, 0.5901], ["Ti", 0.1062, 0.1145, 0.2968], ["O", 0.3623, 0.2199, 0.7341], ["O", 0.1212, 0.8851, 0.4586], ["O", 0.5189, 0.4152, 0.6537], ["O", 0.9139, 0.7564, 0.3637], ["O", 0.902, 0.7072, 0.1512], ["O", 0.9637, 0.0268, 0.3088], ["Ti", 0.8981, 0.2794, 0.7768], ["Dy", 0.0239, 0.2084, 0.0181], ["Ti", 0.758, 0.9996, 0.5918], ["O", 0.776, 0.3844, 0.7229], ["Ti", 0.3919, 0.0706, 0.2869], ["Ti", 0.565, 0.125, 0.4748], ["O", 0.9067, 0.9558, 0.5558], ["Ti", 0.3101, 0.6307, 0.29], ["Ti", 0.9759, 0.9042, 0.4202], ["O", 0.0072, 0.4902, 0.1293], ["O", 0.8154, 0.5108, 0.0209], ["O", 0.3316, 0.7545, 0.1832], ["O", 0.1506, 0.561, 0.9661], ["Ti", 0.8491, 0.6288, 0.4773], ["O", 0.214, 0.0288, 0.6817], ["O", 0.6818, 0.6339, 0.7912], ["O", 0.8793, 0.6932, 0.6134], ["O", 0.7767, 0.2617, 0.9277], ["Ti", 0.6571, 0.4815, 0.7103], ["Ti", 0.5231, 0.0349, 0.0224], ["O", 0.7117, 0.0517, 0.4432], ["Ti", 0.9784, 0.611, 0.2514], ["O", 0.5395, 0.1571, 0.3146], ["O", 0.2652, 0.6029, 0.4461], ["O", 0.8781, 0.8865, 0.8437], ["Ti", 0.579, 0.6049, 0.4332], ["Dy", 0.6297, 0.5872, 0.9893], ["O", 0.0017, 0.5682, 0.4399], ["Dy", 0.7834, 0.1099, 0.2219], ["Ti", 0.8054, 0.408, 0.1674], ["Ti", 0.2326, 0.8585, 0.7184], ["Ti", 0.0428, 0.2656, 0.4912], ["O", 0.6258, 0.2653, 0.5146], ["Ti", 0.8374, 0.0337, 0.8988], ["O", 0.141, 0.5571, 0.6822], ["O", 0.7096, 0.8513, 0.636], ["Ti", 0.2268, 0.5694, 0.8152], ["Ti", 0.4475, 0.3493, 0.7779], ["Ti", 0.7691, 0.7656, 0.2382], ["O", 0.1407, 0.1206, 0.1422], ["Ti", 0.7323, 0.361, 0.4375], ["O", 0.0806, 0.8073, 0.7195], ["O", 0.3095, 0.8637, 0.5781], ["O", 0.3869, 0.0649, 0.1097], ["O", 0.1243, 0.124, 0.4835], ["O", 0.7149, 0.3073, 0.2803], ["O", 0.1811, 0.3417, 0.0793], ["O", 0.4297, 0.2921, 0.031], ["O", 0.1549, 0.3804, 0.5067], ["O", 0.245, 0.0129, 0.3278], ["O", 0.5136, 0.8289, 0.7931], ["O", 0.7497, 0.9148, 0.2265], ["O", 0.636, 0.708, 0.1554], ["O", 0.5851, 0.4378, 0.8675], ["O", 0.2884, 0.9192, 0.8633], ["Ti", 0.964, 0.5211, 0.9606], ["O", 0.9901, 0.2734, 0.6545], ["O", 0.4983, 0.8727, 0.0387], ["O", 0.7673, 0.0966, 0.7284], ["O", 0.0536, 0.2611, 0.3245], ["O", 0.1444, 0.6172, 0.2389], ["O", 0.2979, 0.7124, 0.795], ["O", 0.8393, 0.5154, 0.2913], ["O", 0.4868, 0.9294, 0.2746], ["O", 0.8865, 0.2775, 0.1443], ["O", 0.3351, 0.2303, 0.2457], ["O", 0.7085, 0.6981, 0.3923], ["O", 0.8774, 0.0576, 0.0496], ["O", 0.6391, 0.4115, 0.0964], ["O", 0.4708, 0.6797, 0.3345], ["Ti", 0.9347, 0.7653, 0.7562], ["Ti", 0.1427, 0.5356, 0.5212], ["O", 0.2179, 0.164, 0.9299], ["O", 0.8717, 0.3007, 0.4639], ["O", 0.9578, 0.138, 0.8482], ["O", 0.6212, 0.1579, 0.0843], ["Ti", 0.6094, 0.747, 0.6967], ["O", 0.7327, 0.5138, 0.5281], ["Ti", 0.2945, 0.0934, 0.8133], ["Ti", 0.1816, 0.4935, 0.1142], ["Ti", 0.4856, 0.7952, 0.1968], ["Dy", 0.5072, 0.335, 0.2287], ["O", 0.573, 0.0408, 0.6259], ["O", 0.5761, 0.2339, 0.8181], ["O", 0.9833, 0.3778, 0.8875], ["O", 0.455, 0.0602, 0.8781], ["Ti", 0.6348, 0.2917, 0.9697], ["O", 0.5656, 0.46, 0.3731], ["O", 0.3322, 0.4982, 0.1982], ["Ti", 0.2495, 0.0001, 0.5062], ["Ti", 0.4102, 0.795, 0.9096], ["O", 0.45, 0.6573, 0.9691]]}, "structure_after_r2scan": {"lattice_angstrom": [[11.273, 0.055, 0.045], [0.055, 11.368, 0.116], [0.045, 0.116, 11.224]], "sites_fractional": [["Ti", 0.3027, 0.2168, 0.0809], ["O", 0.9465, 0.6423, 0.855], ["O", 0.6689, 0.0098, 0.9137], ["Ti", 0.6004, 0.0843, 0.7785], ["O", 0.3994, 0.0763, 0.4683], ["O", 0.3332, 0.459, 0.8234], ["O", 0.5403, 0.6496, 0.5893], ["Ti", 0.1037, 0.113, 0.3007], ["O", 0.3637, 0.2222, 0.7375], ["O", 0.1185, 0.8896, 0.4553], ["O", 0.5196, 0.4165, 0.6538], ["O", 0.9116, 0.7539, 0.3612], ["O", 0.8988, 0.7042, 0.1489], ["O", 0.9595, 0.0287, 0.3123], ["Ti", 0.9029, 0.2836, 0.7778], ["Dy", 0.0246, 0.206, 0.0196], ["Ti", 0.7594, 0.9967, 0.5939], ["O", 0.7788, 0.3852, 0.7216], ["Ti", 0.3958, 0.0714, 0.2868], ["Ti", 0.5678, 0.1249, 0.4747], ["O", 0.9075, 0.9467, 0.5603], ["Ti", 0.307, 0.6314, 0.2858], ["Ti", 0.9722, 0.9004, 0.4192], ["O", 0.0056, 0.4879, 0.131], ["O", 0.8156, 0.509, 0.0205], ["O", 0.3292, 0.7567, 0.18], ["O", 0.1486, 0.5599, 0.966], ["Ti", 0.8467, 0.6286, 0.4772], ["O", 0.2152, 0.0309, 0.6836], ["O", 0.6804, 0.6317, 0.789], ["O", 0.8785, 0.6912, 0.6128], ["O", 0.7788, 0.2582, 0.9241], ["Ti", 0.658, 0.4817, 0.7087], ["Ti", 0.5262, 0.0329, 0.0227], ["O", 0.7159, 0.0521, 0.4434], ["Ti", 0.976, 0.6073, 0.2513], ["O", 0.5451, 0.1539, 0.3117], ["O", 0.2626, 0.6067, 0.4446], ["O", 0.8754, 0.8856, 0.8442], ["Ti", 0.5766, 0.6042, 0.4331], ["Dy", 0.6304, 0.5854, 0.988], ["O", 0.9995, 0.5654, 0.4392], ["Dy", 0.7791, 0.1094, 0.2241], ["Ti", 0.8062, 0.406, 0.1678], ["Ti", 0.2303, 0.8624, 0.7221], ["Ti", 0.0459, 0.2696, 0.4901], ["O", 0.626, 0.2642, 0.5126], ["Ti", 0.8404, 0.0338, 0.8993], ["O", 0.1412, 0.5566, 0.6816], ["O", 0.7095, 0.8491, 0.6388], ["Ti", 0.2266, 0.5718, 0.8147], ["Ti", 0.4484, 0.3508, 0.7805], ["Ti", 0.767, 0.7657, 0.2351], ["O", 0.1422, 0.12, 0.1465], ["Ti", 0.7326, 0.3636, 0.4368], ["O", 0.0789, 0.809, 0.7195], ["O", 0.3087, 0.8656, 0.58], ["O", 0.389, 0.0678, 0.1097], ["O", 0.1266, 0.1272, 0.486], ["O", 0.714, 0.3065, 0.2813], ["O", 0.1799, 0.3401, 0.0802], ["O", 0.4313, 0.2939, 0.0271], ["O", 0.1599, 0.3822, 0.5], ["O", 0.2485, 0.015, 0.3297], ["O", 0.5117, 0.8281, 0.7948], ["O", 0.7469, 0.915, 0.2227], ["O", 0.6357, 0.7077, 0.1525], ["O", 0.5862, 0.4373, 0.8673], ["O", 0.2869, 0.9202, 0.8672], ["Ti", 0.965, 0.5206, 0.9596], ["O", 0.9965, 0.2793, 0.6544], ["O", 0.4973, 0.8726, 0.0382], ["O", 0.7683, 0.0935, 0.7273], ["O", 0.0522, 0.2607, 0.3227], ["O", 0.1418, 0.6163, 0.2359], ["O", 0.2964, 0.7152, 0.7987], ["O", 0.8361, 0.512, 0.2928], ["O", 0.4867, 0.927, 0.2739], ["O", 0.885, 0.2746, 0.1432], ["O", 0.3386, 0.2306, 0.2452], ["O", 0.7051, 0.6984, 0.3906], ["O", 0.8789, 0.0576, 0.0506], ["O", 0.6392, 0.4097, 0.0953], ["O", 0.4682, 0.677, 0.3312], ["Ti", 0.9316, 0.7675, 0.7537], ["Ti", 0.1423, 0.5354, 0.5199], ["O", 0.2177, 0.1639, 0.932], ["O", 0.8729, 0.3049, 0.4658], ["O", 0.9597, 0.1385, 0.8469], ["O", 0.6226, 0.1572, 0.0844], ["Ti", 0.6052, 0.7461, 0.6961], ["O", 0.7286, 0.5151, 0.5284], ["Ti", 0.2952, 0.094, 0.815], ["Ti", 0.1805, 0.4906, 0.1153], ["Ti", 0.4846, 0.7943, 0.1963], ["Dy", 0.5091, 0.3359, 0.231], ["O", 0.5733, 0.0405, 0.6269], ["O", 0.5773, 0.2346, 0.8191], ["O", 0.9858, 0.3777, 0.8893], ["O", 0.4564, 0.0586, 0.8781], ["Ti", 0.6367, 0.2902, 0.9702], ["O", 0.5669, 0.4612, 0.371], ["O", 0.3313, 0.4984, 0.1974], ["Ti", 0.2505, 0.0016, 0.5055], ["Ti", 0.4077, 0.7937, 0.9131], ["O", 0.4499, 0.6564, 0.9741]]}, "run_times": ["r²SCAN and HSE06 on the channel's crystal in our DFT code (8 atoms): 49 s on 16 vCPUs (AMD EPYC).", "melt and quench of the insulator on the channel with PET-MAD, 10 runs (224 atoms): 510 to 1,160 s each on 16 vCPUs (AMD EPYC, Intel Xeon).", "r²SCAN relaxation of the stack in our DFT code, 10 runs (224 atoms): 182 to 476 s each on 16 vCPUs (AMD EPYC, Intel Xeon).", "melt, quench and vibrations of the glass with PET-MAD, on its energy's gradient, 6 runs (106 atoms): 3,571 to 3,688 s each on 4 vCPUs (AMD EPYC).", "r²SCAN relaxation of the glass in our DFT code, 6 runs (106 atoms): 154 to 580 s each on 16 vCPUs (AMD EPYC).", "levels of the glass in our DFT code, once with HSE06 and twice with dielectric-dependent PBE0, 6 runs (106 atoms): 345 to 562 s each on 16 vCPUs (AMD EPYC, Intel Xeon)."]}